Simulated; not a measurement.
{"formula": "BaSrCaWO6", "space_group": "Cm", "property": "effective masses", "method": {"name": "r²SCAN without spin–orbit coupling or phonons, as the bare bands' conductivity masses, averaged over each edge's carriers at 300 K", "program": "The DFT code and BoltzTraP2 26.3.1", "known_error": "We have no test on bands as narrow as its holes', whose masses depend strongly on the functional, and whose real carriers often hop as small polarons, while in our tests the electrons' masses of 12 semiconductors were 8% off HSE06's."}, "notes": ["A carrier's mass is the harmonic mean over directions.", "The distance to the next band is the least at one k-point, among the states within 0.1 eV of the edge.", "Coordinates of k are in the reciprocal axes of the conventional cell.", "The remaining notes are on the crystal's structure and ground state.", "In a wide-gap oxide of Ti, V, Nb, Ta, Mo or W, the gap in r²SCAN is typically 0 to 15% below the measured edge of absorption, by our tests."], "structure": {"cell": {"a": 10.121, "b": 5.87, "c": 5.92, "beta": 125.15}, "sites": [["Ba", "2a", 0, 0, 0], ["Sr", "2a", 0.4975, 0, 0.4826], ["Ca", "2a", 0.2501, 0, 0.747], ["W", "2a", 0.7487, 0, 0.2472], ["O", "2a", 0.5236, 0, 0.9388], ["O", "2a", 0.976, 0, 0.5315], ["O", "4b", 0.2093, 0.2769, 0.4419], ["O", "4b", 0.2861, 0.2605, 0.0681]], "relaxed_in": "r²SCAN", "starting_structure": "a calculated one from the Materials Project"}, "values": {"electron_mass_mₑ": 1.1, "electron_masses_by_direction_mₑ": {"along b": 0.88, "at 6° from c": 0.99, "at 6° from the normal to the bc plane": 1.5}, "electron_density_of_states_mass_mₑ": 1.9, "effective_density_of_conduction_states_at_300_K_per_cm3": 6.4e+19, "conduction_bottom_at": "zone-boundary point k = (1, 0, 0)", "distance_to_the_next_conduction_band_eV": 0.69, "hole_mass_mₑ": 3.8, "hole_masses_by_direction_mₑ": {"along b": 2.9, "at 10° from c": 3.1, "at 10° from the normal to the bc plane": 7.5}, "hole_density_of_states_mass_mₑ": 7.1, "effective_density_of_valence_states_at_300_K_per_cm3": 4.7e+20, "valence_top_at": "zone-boundary point k = (1, 0, 0)", "distance_to_the_next_valence_band_eV": 0.06}, "ground_state": {"method": "r²SCAN", "program": "dft", "energy_above_hull_meV_per_atom": 14, "magnetic_order": "none"}, "run_times": {"this_property": ["r²SCAN single point with band energies (10 atoms, 4×4×4 k-mesh, bands at 100 k-points): 31 s on 4 vCPUs (AMD EPYC).", "r²SCAN single point with band energies, 4 runs (10 atoms, 4×4×4 k-mesh): from 8 s (bands at 260 k-points) to 20 s (bands at 320 k-points) on 16 vCPUs (AMD EPYC), summing to 60 s.", "BoltzTraP2, band interpolation and Boltzmann transport (10 atoms, 9 bands, 615 irreducible k-points): 13 s on 4 vCPUs (AMD EPYC).", "Together these used 19 vCPU-minutes."]}}